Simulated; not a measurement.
{"formula": "Ba2Au6InGa", "space_group": "C2/m", "property": "plasma frequency and Fermi velocity", "method": {"name": "r²SCAN", "program": "The DFT code and BoltzTraP2 26.3.1", "known_error": "In our tests on 28 metals, its plasma frequencies missed the measured ones by 13% in the median and were mostly too high, most of all in the magnets Fe and FeSn, at 1.7 and 2.6 times the measured."}, "notes": ["BoltzTraP2 interpolated the bands from 4537 irreducible k-points. The sums over the Fermi surface are at 300 K, without spin–orbit coupling. The plasma frequency is Drude's, unscreened. All electrons are taken to have one mean free path λ, which isn't calculated. Correlations that make electrons heavier are left out."], "values": {"plasma_frequency_eV": 3.38, "rms_fermi_velocity_1e5_m_per_s": 5.68, "resistivity_times_mean_free_path_1e-16_ohm_m2": 25.9, "lowest_plasma_frequency_eV": 2.8, "highest_plasma_frequency_eV": 3.66, "resistivity_times_mean_free_path_along_best_axis_1e-16_ohm_m2": 22.7, "resistivity_times_mean_free_path_along_worst_axis_1e-16_ohm_m2": 34.4}, "structure": {"cell": {"a": 12.501, "b": 6.362, "c": 8.383, "beta": 128.75}, "sites": [["Ba", "4i", 0.2515, 0, 0.8068], ["Au", "4i", 0.2526, 0, 0.3742], ["Au", "8j", 0.0311, 0.254, 0.29], ["In", "2a", 0, 0, 0], ["Ga", "2d", 0, 0.5, 0.5]], "relaxed_in": "r²SCAN", "starting_structure": "a calculated one from the Alexandria database"}, "ground_state": {"method": "r²SCAN", "program": "dft", "energy_above_hull_meV_per_atom": 67, "magnetic_order": "none"}, "notes_on_the_results": {"notes": ["The plasma frequency is 3.66 eV along c, 3.62 along b and 2.80 normal to the bc plane, with a root mean square of 3.38. On their own k-mesh, these sums have 0.35 states per eV and atom at the Fermi level.", "The resistivity times λ is 22.7 × 10⁻¹⁶ Ω m² along c, 23.4 along b and 34.4 normal to the bc plane, with a harmonic mean of 25.9."]}, "run_times": {"this_property": ["r²SCAN single point with band energies, 13 runs (10 atoms, 180 k-points): from 14 s (bands at 82 k-points) to 46 s (bands at 320 k-points) on 16 vCPUs, summing to 6.6 min.", "BoltzTraP2, band interpolation and Boltzmann transport, 4 runs (10 atoms, 5 bands): from 4 s (82 irreducible k-points) to 12 s (1,656 irreducible k-points) on 4 vCPUs (Intel Xeon), summing to 25 s.", "BoltzTraP2, band interpolation and Boltzmann transport (10 atoms, 5 bands, 4,537 irreducible k-points): 55 s on 32 vCPUs (AMD EPYC).", "Together these used 2.3 vCPU-hours."]}}